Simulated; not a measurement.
{"formula": "La2AgC2", "space_group": "C2/c", "property": "Bader charges", "method": {"name": "r²SCAN, with Bader's analysis of the density", "program": "our DFT code", "known_error": "In our tests on over 100 crystals, our DFT code's and VASP's mean charges of an element differed by 0.01 e in the median, and by about 0.3 e at most, in perchlorates, where our DFT code's match a calculation with all the electrons."}, "notes": ["A Bader charge is not an oxidation state: in a salt it's usually smaller, and in an alloy it also counts how the atoms share the space.", "Our own script averages the atoms' charges, and gives any maximum of the density on a bond between two like atoms of a non-metal or metalloid to those atoms.", "Electrons between the atoms, as in an electride, count as an atom's unless the density has a maximum there."], "structure": {"cell": {"a": 15.128, "b": 4.261, "c": 7.088, "beta": 103.71}, "sites": [["La", "8f", 0.1493, 0.1708, 0.1321], ["Ag", "4e", 0, 0.6201, 0.25], ["C", "8f", 0.2263, 0.3692, 0.5245]], "relaxed_in": "r²SCAN", "starting_structure": "a calculated one from the Alexandria database"}, "values": {"mean_charges_e": {"La": 1.6, "Ag": -0.98, "C": -1.11}, "mean_basin_volumes_Å3": {"La": 23.1, "Ag": 34.7, "C": 15.0}}, "ground_state": {"method": "r²SCAN", "program": "our DFT code", "energy_above_hull_meV_per_atom": 6, "magnetic_order": "none"}, "run_times": {"this_property": ["Our DFT code, r²SCAN single point with Bader charges (10 atoms, 432 k-points): 16 s on 16 vCPUs (AMD EPYC)."]}}